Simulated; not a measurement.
{"formula": "EuCoGe3", "space_group": "I4mm", "property": "electric field gradients and quadrupole couplings", "method": {"name": "r²SCAN", "program": "dft", "known_error": "In our tests on 74 crystals, none a known magnet or with a U, 83 quadrupole couplings lay typically 10% from the measured ones, but small ones can be far off, and in four salts with nearly degenerate d orbitals Fe's Mössbauer splittings were mostly 1.6 to 3 times too large."}, "notes": ["The gradients are for atoms at rest. Vzz is the tensor's principal value of largest size. A coupling is the size of eQVzz/h, for the isotope's tabulated quadrupole moment Q (Stone, IAEA, INDC(NDS)-0833, 2021). A site's number counts its element's sites in the structure's order.", "Spin–orbit coupling is left out, which can move the gradients at and beside Eu. In our tests it moved some heavy elements' by next to nothing, and Bi's in Bi₂Se₃ by over half.", "We haven't compared a gradient at Eu with measurement, so the known error doesn't cover it.", "The gradients are those of the magnetic state, whose order, uneven filling of the orbitals or slight distortion can give a site a gradient or an asymmetry that the structure's symmetry forbids. Where it makes a site's atoms differ, the largest is given. An NQR line leaves out the hyperfine field of that order, which would split it.", "The remaining notes are on the crystal's structure and ground state.", "r²SCAN puts Eu's filled 4f levels too high, which narrows the gap of a compound of divalent Eu or closes it, and its volume can be 5% too small. It also binds trivalent Eu too weakly, by about 0.6 eV for each Eu atom beyond its usual error, in our test against measurement.", "r²SCAN can choose the wrong magnetic order in a metal."], "caution": "Some of these results are doubtful; see the notes after them.", "values": {"sites": {"Eu": {"Vzz_1e21_V_per_m2": 2.01, "asymmetry": 0.09, "isotope": "151Eu", "quadrupole_coupling_size_MHz": 43.8, "highest_NQR_line_MHz": 13.1}, "Co": {"Vzz_1e21_V_per_m2": -1.41, "asymmetry": 0.08, "Vzz_axis": "along c (towards a neighbouring Ge)", "isotope": "59Co", "quadrupole_coupling_size_MHz": 14.3, "highest_NQR_line_MHz": 3.07}, "Ge1": {"Vzz_1e21_V_per_m2": -8.21, "asymmetry": 0.02, "isotope": "73Ge", "quadrupole_coupling_size_MHz": 38.9, "highest_NQR_line_MHz": 6.48}, "Ge2": {"Vzz_1e21_V_per_m2": 16.9, "asymmetry": 0.31, "isotope": "73Ge", "quadrupole_coupling_size_MHz": 80.2, "highest_NQR_line_MHz": 13.3}}}, "structure": {"cell": {"a": 4.288, "c": 9.834}, "sites": [["Eu", "2a", 0, 0, 0], ["Co", "2a", 0, 0, 0.339], ["Ge", "2a", 0, 0, 0.5691], ["Ge", "4b", 0, 0.5, 0.2457]], "relaxed_in": "r²SCAN", "starting_structure": "a calculated one from the Materials Project"}, "ground_state": {"method": "r²SCAN", "program": "dft", "energy_above_hull_meV_per_atom": 0, "magnetic_order": "antiferromagnetic"}, "notes_on_the_results": {"notes": ["By Löwdin's projections, Co's d orbitals hold 8.03 electrons, and dxy + dx²−y² − (dxz + dyz)/2 − dz² is −0.06, with z along the axis of Vzz. These counts move charge from anions to cations, so they compare only between sites with like neighbours, and to about 0.03 electron. A positive imbalance makes Vzz more positive, but uneven p orbitals, which aren't counted, often outweigh it.", "At Eu, Ge1 and Ge2, a coarser mesh of k-points may change the gradient by up to a quarter, or by 0.04 × 10²¹ V/m² where it is small."]}, "run_times": {"this_property": ["r²SCAN single point with electric field gradients, 2 runs (10 atoms, spin-polarised): 2.5 min (1,080 k-points) and 5.3 min (2,304 k-points) on 16 vCPUs (AMD EPYC).", "r²SCAN single point (10 atoms, 512 k-points, spin-polarised): 98 s on 16 vCPUs (AMD EPYC).", "Together these used 2.5 vCPU-hours."]}}